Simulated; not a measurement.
{"formula": "LaPt2Al2", "space_group": "P4/nmm", "property": "plasma frequency and Fermi velocity", "method": {"name": "r²SCAN", "program": "The DFT code and BoltzTraP2 26.3.1", "known_error": "In our tests on 28 metals, its plasma frequencies missed the measured ones by 13% in the median and were mostly too high, most of all in the magnets Fe and FeSn, at 1.7 and 2.6 times the measured."}, "notes": ["BoltzTraP2 interpolated the bands from 660 irreducible k-points. The sums over the Fermi surface are at 300 K, without spin–orbit coupling. The plasma frequency is Drude's, unscreened. All electrons are taken to have one mean free path λ, which isn't calculated. Correlations that make electrons heavier are left out."], "caution": "The crystal's structure or ground state is in some doubt; see the notes after the results.", "values": {"plasma_frequency_eV": 4.54, "rms_fermi_velocity_1e5_m_per_s": 4.55, "resistivity_times_mean_free_path_1e-16_ohm_m2": 11.8, "lowest_plasma_frequency_eV": 2.63, "highest_plasma_frequency_eV": 5.23, "resistivity_times_mean_free_path_along_best_axis_1e-16_ohm_m2": 8.91, "resistivity_times_mean_free_path_along_worst_axis_1e-16_ohm_m2": 34.8}, "structure": {"origin_choice": 2, "cell": {"a": 4.361, "c": 10.256}, "sites": [["La", "2c", 0.25, 0.25, 0.2502], ["Pt", "2a", 0.75, 0.25, 0], ["Pt", "2c", 0.25, 0.25, 0.6314], ["Al", "2b", 0.75, 0.25, 0.5], ["Al", "2c", 0.25, 0.25, 0.8759]], "relaxed_in": "r²SCAN", "starting_structure": "a calculated one from the Alexandria database"}, "ground_state": {"method": "r²SCAN", "program": "dft", "energy_above_hull_meV_per_atom": 13, "magnetic_order": "none"}, "notes_on_the_results": {"notes": ["The plasma frequency is 5.23 eV in the ab plane and 2.63 along c, with a root mean square of 4.54. On their own k-mesh, these sums have 0.74 states per eV and atom at the Fermi level.", "The resistivity times λ is 8.91 × 10⁻¹⁶ Ω m² in the ab plane and 34.8 along c, with a harmonic mean of 11.8.", "The remaining notes are on the crystal's structure and ground state.", "The crystal lies 13 meV per atom above another structure of this formula, one from Alexandria in space group I4/mmm."]}, "run_times": {"this_property": ["r²SCAN single point with band energies (10 atoms, 256 k-points, bands at 50 k-points): 18 s on 4 vCPUs (AMD EPYC).", "r²SCAN single point with band energies, 6 runs (10 atoms, 256 k-points): from 8 s (bands at 115 k-points) to 16 s (bands at 320 k-points) on 16 vCPUs (AMD EPYC), summing to 81 s.", "BoltzTraP2, band interpolation and Boltzmann transport, 4 runs (10 atoms, 9 bands): from 4 s (50 irreducible k-points) to 8 s (660 irreducible k-points) on 4 vCPUs (AMD EPYC), summing to 22 s.", "Together these used 24 vCPU-minutes."]}}